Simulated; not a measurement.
{"formula": "GaNbO4", "space_group": "Pnc2", "property": "Pockels effect", "method": {"name": "r²SCAN perturbation theory for χ⁽²⁾, the Raman tensors, the Born charges and the vibrations at Γ, in a clamped cell at 0 K and at low optical frequency", "program": "The DFT code, with our own scripts for combining those by Veithen, Gonze and Ghosez's formula", "known_error": "In our tests on ten bulk crystals with gaps over 1.5 eV in r²SCAN, a main entry was typically 16% from the measured one and 0.6 to 1.3 times it, but three or four times off against films of AlN and GaN, and other entries were rougher."}, "notes": ["r is in Voigt's notation, with x, y and z along a, b and c. Symmetry gives the entries that aren't listed, and all change sign in the inverted crystal.", "Each largest value is over all polarisations of the light and directions of the field. The field's sense, which isn't given, is the one that makes r positive, and its parts' signs follow that.", "A field E changes the refractive index n by −n³rE/2.", "The remaining notes are on the crystal's structure and ground state.", "In a wide-gap oxide of Ti, V, Nb, Ta, Mo or W, the gap in r²SCAN is typically 0 to 15% below the measured edge of absorption, by our tests."], "values": {"largest_r_pm_per_V": 5.25, "largest_n3r_pm_per_V": 55.2, "largest_n3r_over_the_permittivity_along_the_field_pm_per_V": 2.92, "of_the_largest_r": {"light_polarised": "along c", "field": "along c", "electrons_part_pm_per_V": 0.64, "ions_part_pm_per_V": 4.6, "clamped_permittivity_along_the_field": 18.3, "vibrations_that_give_most": [{"frequency_cm-1": 451, "part_pm_per_V": 1.68, "kinetic_energy": "98% on O"}, {"frequency_cm-1": 326, "part_pm_per_V": 1.35, "kinetic_energy": "88% on O and 12% on Nb"}, {"frequency_cm-1": 269, "part_pm_per_V": 1.08, "kinetic_energy": "82% on O and 15% on Ga"}]}, "of_the_largest_n3r": {"light_polarised": "at θ = 30° from z and φ = 90° from x", "field": "at θ = 31° from z and φ = 90° from x", "refractive_index": 2.204, "r_pm_per_V": 5.15, "electrons_part_pm_per_V": 0.43, "ions_part_pm_per_V": 4.72, "vibrations_that_give_most": [{"frequency_cm-1": 451, "part_pm_per_V": 1.3, "kinetic_energy": "98% on O"}, {"frequency_cm-1": 326, "part_pm_per_V": 0.85, "kinetic_energy": "88% on O and 12% on Nb"}]}, "r_pm_per_V": {"r33": 5.24, "r42": 3.07, "r51": 2.84, "r23": 1.94, "r13": 1.89}, "electrons_parts_pm_per_V": {"r33": 0.64, "r42": 0.03, "r51": 0.1, "r23": 0.03, "r13": 0.09}, "ions_parts_pm_per_V": {"r33": 4.6, "r42": 3.03, "r51": 2.74, "r23": 1.91, "r13": 1.8}, "refractive_indices_for_light_polarised": {"along a": 2.258, "along b": 2.323, "along c": 2.168}}, "structure": {"cell": {"a": 4.913, "b": 4.657, "c": 5.58}, "sites": [["Ga", "2a", 0, 0, 0], ["Nb", "2b", 0.5, 0, 0.3658], ["O", "4c", 0.1809, 0.2295, 0.2783], ["O", "4c", 0.3248, 0.7241, 0.5569]], "relaxed_in": "r²SCAN", "starting_structure": "a calculated one from the Alexandria database"}, "ground_state": {"method": "r²SCAN", "program": "dft", "energy_above_hull_meV_per_atom": 22, "magnetic_order": "none"}, "notes_on_the_results": {"notes": ["The electrons' response keeps r²SCAN's own gap, which is about 3.6 eV on its k-mesh, though a mesh can miss the band edges. The cell is clamped, as above its acoustic resonances, so the part that a piezoelectric strain adds is left out.", "The ratio of n³r to the clamped permittivity along the field is largest for about the same light and field as r.", "The remaining notes are on the crystal's structure and ground state.", "The crystal lies 22 meV per atom above another structure of this formula, one from the Materials Project in space group C2/m."]}, "run_times": {"this_property": ["r²SCAN DFPT Raman tensors and χ⁽²⁾ with their ground state (12 atoms, 48 k-points, 80-point k-mesh for the density and further k-points of its own for the field's response): 27 s on 16 vCPUs (AMD EPYC).", "r²SCAN DFPT Γ-point phonons, permittivity and Born charges with their ground state (12 atoms, 72 k-points, further k-points of its own for the field's response): 25 s on 16 vCPUs (AMD EPYC).", "Together these used 14 vCPU-minutes."]}}